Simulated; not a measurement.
{"formula": "Zn3Mn3O8", "space_group": "C2/m", "property": "relaxed structure and formation energy", "method": {"name": "r²SCAN", "program": "dft", "known_error": "On oxides and halides in our tests, it missed measured formation enthalpies by 0.07 eV per atom and volumes by 1% on average. Its competing phases and elements may have used any of our builds. Put on one zero, their energies agreed within 0.13 meV per atom in nine of ten, but about one magnetic run in fifty ended in another state."}, "notes": ["A learned potential took the relaxation's first steps, and DFT finished it. No distortion of lower symmetry was looked for, except any that an order of spins or orbitals brings, so the crystal may be unstable against one.", "The hull is built from a list of measured and predicted phases of these elements, in the same method. Most of those were relaxed by a learned potential and then loosely by DFT, which in a few left the potential's cell as it was.", "In our tests the cohesive energies of 22 transition metals missed by 0.4 eV per atom on average, and a compound carries its elements' errors in proportion.", "A label such as Zn1 counts that element's sites, in the structure's order.", "The formation energy is relative to hcp Zn, antiferromagnetic δ-Mn (lower in r²SCAN than its usual form) and O₂ molecules.", "Our list of phases has no other structure of this formula, so none was compared.", "r²SCAN can choose the wrong magnetic order, or give one to a crystal that really has none."], "caution": "Some of these results are doubtful; see the notes after them.", "values": {"formation_energy_eV_per_atom": -1.895, "energy_above_hull_meV_per_atom": 18, "cohesive_energy_eV_per_atom": 4.53, "band_gap_eV": 0.11, "gap_is_direct": false, "least_direct_gap_eV": 0.6, "density_g_per_cm3": 5.52, "volume_Å3_per_atom": 10.5, "magnetic_order": "ferromagnetic", "kind_of_order_is_decided_in_this_method": false, "net_moment_μB_per_formula_unit": 11.0, "dimensions_of_bonding": 3, "is_polar": false, "nearest_neighbours_Å": {"Mn–O": 1.9, "Zn–O": 1.95}, "neighbours": {"Zn1": "6 O (2 at 2.04 and 4 at 2.11 Å) [ZnO₆ octahedron, angles 79 to 101°]", "Zn2": "4 O (1 at 1.95, 1 at 1.97 and 2 at 2.00 Å) [ZnO₄ tetrahedron]", "Mn1": "6 O (2 at 1.90 and 4 at 1.93 Å) [MnO₆ octahedron]", "Mn2": "6 O (2 at 1.92, 2 at 1.95 and 2 at 2.18 Å) [MnO₆ octahedron, uneven bonds, angles 80 to 100°]", "O1": "3 Mn (1 at 1.90 and 2 at 2.18 Å) and 1 Zn at 1.95 Å", "O2 and O3": "2 Mn at 1.92 to 1.95 Å and 2 Zn at 1.97 to 2.11 Å"}, "shortest_distances_of_other_pairs_Å": {"Zn–Mn": 2.93, "Mn–Mn": 2.96, "Zn–Zn": 3.38}, "lowest_mixture_of_other_formulas": [{"formula": "Zn2MnO4", "space_group": "P4_322", "share_of_atoms": 0.5, "formation_energy_eV_per_atom": -1.834, "structure_is_by_analogy": true}, {"formula": "ZnMn2O4", "space_group": "I4_1/amd", "share_of_atoms": 0.5, "formation_energy_eV_per_atom": -1.992, "structure_is_from": "the Materials Project"}], "energy_above_that_mixture_meV_per_atom": 18}, "structure": {"cell": {"a": 10.101, "b": 5.961, "c": 6.005, "beta": 125.58}, "sites": [["Zn", "2a", 0, 0, 0], ["Zn", "4i", 0.3751, 0, 0.6012], ["Mn", "2c", 0, 0, 0.5], ["Mn", "4e", 0.25, 0.25, 0], ["O", "4i", 0.231, 0, 0.7173], ["O", "4i", 0.2466, 0, 0.1988], ["O", "8j", 0.0142, 0.2257, 0.7437]], "relaxed_in": "r²SCAN", "before_relaxation": {"source": "a guess, made by putting other elements into another crystal's structure, and relaxing or resizing it with learned potentials", "space_group": "C2/m", "cell": {"a": 10.097, "b": 5.962, "c": 6.03, "beta": 125.93}, "sites": [["Zn", "2a", 0, 0, 0], ["Zn", "4i", 0.3746, 0, 0.6021], ["Mn", "2c", 0, 0, 0.5], ["Mn", "4e", 0.25, 0.25, 0], ["O", "4i", 0.2312, 0, 0.7179], ["O", "4i", 0.2473, 0, 0.1997], ["O", "8j", 0.0137, 0.2256, 0.7425]]}}, "notes_on_the_results": {"notes": ["Through its 6 O, Zn1 shares edges with 6 Mn, and corners with 6 Zn (Zn–O–Zn 115 to 120°). Through its 4 O, Zn2 shares corners with 3 Zn (Zn–O–Zn 115 to 120°) and 9 Mn. Through its 6 O, each Mn shares edges with 2 Zn and 4 Mn, and corners with 6 Zn.", "The relaxed crystal is itself among the listed phases, one built by analogy with a form of Zn₃Rh₃O₈.", "The magnetic order is undecided, since the lowest states are too close to rank with confidence.", "The gap depends on the order: in r²SCAN and on the same k-points, another state, with opposed spins and no net moment, has a gap that is 0.31 eV wider.", "The band gap is indirect, from Γ to the zone-boundary point k = (0.5, 0.5, −0.5). Both edges of the gap belong to the majority spin. The least direct gap within one spin lies at a point near k = (0.6, 0.35, −0.61). Here k is in the reciprocal axes of the conventional cell.", "Without a U, the gap in r²SCAN of a compound with moments on an open d shell can be several times too narrow."]}, "run_times": {"relaxation_and_ground_state": ["The learned potential PET-OMat, first guess at the structure, which DFT may not use (14 atoms): 9 s on 4 vCPUs (Intel Xeon).", "r²SCAN single point, 4 runs (14 atoms, spin-polarised): from 20 s (4×4×4 k-mesh) to 29 s (128 k-points, light settings) on 4 vCPUs (Intel Xeon), summing to 1.7 min.", "r²SCAN single point, 19 runs (spin-polarised): from 10 s (14 atoms, 189 k-points, light settings) to 33 s (14 atoms, 360 k-points) on 16 vCPUs (Intel Xeon), summing to 5.7 min.", "r²SCAN relaxation, 2 runs (14 atoms, spin-polarised, 8 steps): 37 s (240 k-points) and 39 s (5×5×5 k-mesh) on 16 vCPUs (Intel Xeon).", "r²SCAN single point with band energies, 3 runs (14 atoms, 294 k-points, spin-polarised): from 16 s (bands at 42 k-points) to 53 s (bands at 240 k-points) on 16 vCPUs (Intel Xeon), summing to 92 s.", "Together these used 2.4 vCPU-hours."]}}